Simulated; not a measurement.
{"material": "β-AlIn₀.₂₅Ga₀.₇₅O₃/β-Ga₂O₃ on β-Al₀.₂₅Ga₁.₇₅O₃(001)", "family": "junctions of β-Ga₂O₃'s alloys", "design": {"substrate": "beta-Al0.25Ga1.75O3", "face": "001", "first": "beta-AlIn0.25Ga0.75O3", "second": "beta-Ga2O3"}, "junction": "β-AlIn₀.₂₅Ga₀.₇₅O₃/β-Ga₂O₃ on β-Al₀.₂₅Ga₁.₇₅O₃(001)", "structure": "β-gallia", "substrate": "β-Al₀.₂₅Ga₁.₇₅O₃", "face": "(001)", "method": {"program": "dft", "version": "0.2.0 for most permittivities and relaxations of superlattices", "settings": "PAW at 520 eV. Each layer is relaxed in r²SCAN as a strained bulk crystal. Its band edges are those of a dielectric-dependent hybrid, which is PBE0 with its share of exact exchange set once to the inverse of the layer's electronic permittivity in r²SCAN. r²SCAN adds the shifts from a finer k-mesh and from spin–orbit coupling. The potentials at the atoms of an r²SCAN superlattice line up the two layers, whose middles are held while the interfaces relax, and the barriers are the mean of its two interfaces'."}, "check_against_measurements": {"summary": "The barrier for electrons was compared with 10 measured junctions of β-(Al,Ga)₂O₃ on β-Ga₂O₃ (Bhuiyan et al., 2020, 2021 and 2023; Wakabayashi et al., 2018), each a valence offset from photoemission plus measured gaps, with up to 52% Al, which was rounded to eighths. Its mean error was 0.07 eV in a value and 0.12 eV in a change between two junctions, but nine of the ten come from one laboratory and are uncertain by 0.15 to 0.2 eV, and four are on (100), which isn't offered here since its calculated value depends by up to 0.2 eV on where the alloy's cell is cut. The barrier for holes, on which the type of alignment rests, failed its check, and the face's effect, alloys with In or more Al, other substrates and the gaps are unchecked.", "properties": {"barrier for electrons": {"bar": "met", "least_change_taken_as_resolved": "0.2 eV"}}, "failed": {"barrier for holes": "an error in a change of 0.133 eV, against a bar of 0.06 and 0.125 for predicting no change"}}, "warnings": "An alloy is one small ordered cell, the interfaces are undoped, and the atoms don't vibrate. Whether a layer could be grown, or would relax its strain, separate or take another structure, is untested.", "definitions": "The barrier for electrons is the second layer's conduction edge less the first's, and that for holes is the first's valence edge less the second's. Of the four methods, the last is the result, and the only one that the check against measurements speaks of. The substrate only sets the lattice in the plane. Strain is positive under tension, against a lattice that in an alloy is interpolated linearly between calculated ones.", "barriers_from_the_first_layer_into_the_second_eV": {"r²SCAN": {"electrons": -0.48, "holes": 0.09}, "HSE06": {"electrons": -0.413, "holes": 0.064}, "dielectric-dependent hybrid": {"electrons": -0.517, "holes": -0.134}, "that hybrid with spin–orbit coupling": {"electrons": -0.517, "holes": -0.133}}, "calculated_alignment": "straddling (type I)", "layers": [{"material": "β-AlIn₀.₂₅Ga₀.₇₅O₃", "is_an_ordered_model_of_an_alloy": true, "strains_along_the_cell_vectors_in_the_plane_percent": [-0.12, 0.07], "principal_strains_in_the_plane_percent": [-0.12, 0.07], "strain_along_the_growth_percent": 0.3, "mean_bonds_A": {"In–O": 2.13, "Al–O": 1.952, "Ga–O in tetrahedra": 1.84, "Al–O in tetrahedra": 1.796}, "electronic_permittivity_r2scan": 3.4, "share_of_exact_exchange": 0.294, "orbitals_of_the_edges_r2scan": {"valence": {"O 2p": 0.98, "Al 3p": 0.007}, "conduction": {"O 2s": 0.286, "O 2p": 0.091, "In 5s": 0.165, "Al 3s": 0.138, "Al 3p": 0.008, "Ga 4s": 0.297, "Ga 4p": 0.012}}, "gap_eV": {"r²SCAN": 3.463, "HSE06": 4.569, "dielectric-dependent hybrid": 5.752, "that hybrid with spin–orbit coupling": 5.753}, "structure_before_relaxing_A": {"symbols": ["O", "O", "O", "O", "O", "O", "O", "O", "O", "O", "O", "O", "In", "Al", "Al", "Al", "Ga", "Ga", "Al", "Ga"], "cell": [[12.198, 0.0, 0.0], [0.0, 3.023, 0.0], [-1.340928, 0.0, 5.609948]], "positions": [[1.865168, 0.0, 0.617094], [7.964168, 1.5115, 0.617094], [5.705589, 0.0, 1.441757], [11.804589, 1.5115, 1.441757], [9.50176, 0.0, 2.451547], [3.40276, 1.5115, 2.451547], [1.355311, 0.0, 3.158401], [7.454311, 1.5115, 3.158401], [5.151482, 0.0, 4.168192], [-0.947518, 1.5115, 4.168192], [8.991904, 0.0, 4.992854], [2.892904, 1.5115, 4.992854], [7.629629, 0.0, 1.761524], [1.530629, 1.5115, 1.761524], [3.227443, 0.0, 3.848425], [9.326443, 1.5115, 3.848425], [10.82529, 0.0, 1.150039], [4.72629, 1.5115, 1.150039], [0.031782, 0.0, 4.459909], [6.130782, 1.5115, 4.459909]]}, "structure_after_relaxing_A": {"symbols": ["O", "O", "O", "O", "O", "O", "O", "O", "O", "O", "O", "O", "In", "Al", "Al", "Al", "Ga", "Ga", "Al", "Ga"], "cell": [[12.198, 0.0, 0.0], [0.0, 3.023, 0.0], [-1.361532, 0.0, 5.625634]], "positions": [[1.812974, 0.0, 0.63181], [8.040519, 1.5115, 0.453968], [5.521275, -0.0, 1.359907], [11.889379, 1.5115, 1.499285], [9.651557, 0.0, 2.59643], [3.269105, 1.5115, 2.435978], [1.312519, 0.0, 3.191321], [7.537179, 1.5115, 3.335174], [5.00087, -0.0, 4.084253], [-0.859093, 1.5115, 4.256646], [9.174891, 0.0, 5.037391], [2.835004, 1.5115, 4.88693], [7.599448, 0.0, 1.797695], [1.488753, 1.5115, 1.783138], [3.131353, -0.0, 3.782284], [9.472008, 1.5115, 3.949871], [10.900544, 0.0, 1.206165], [4.526891, 1.5115, 1.056042], [0.048652, 0.0, 4.510464], [6.01085, 1.5115, 4.401589]]}}, {"material": "β-Ga₂O₃", "is_an_ordered_model_of_an_alloy": false, "strains_along_the_cell_vectors_in_the_plane_percent": [-0.46, -0.53], "principal_strains_in_the_plane_percent": [-0.53, -0.46], "strain_along_the_growth_percent": 0.3, "mean_bonds_A": {"Ga–O": 1.993, "Ga–O in tetrahedra": 1.842}, "electronic_permittivity_r2scan": 3.77, "share_of_exact_exchange": 0.266, "orbitals_of_the_edges_r2scan": {"valence": {"O 2p": 0.986, "Ga 3d": 0.007}, "conduction": {"O 2s": 0.32, "O 2p": 0.009, "Ga 4s": 0.657, "Ga 4p": 0.013}}, "gap_eV": {"r²SCAN": 3.073, "HSE06": 4.221, "dielectric-dependent hybrid": 5.102, "that hybrid with spin–orbit coupling": 5.102}, "structure_before_relaxing_A": {"symbols": ["O", "O", "O", "O", "O", "O", "O", "O", "O", "O", "O", "O", "Ga", "Ga", "Ga", "Ga", "Ga", "Ga", "Ga", "Ga"], "cell": [[12.198, 0.0, 0.0], [0.0, 3.023, 0.0], [-1.390733, 0.0, 5.657787]], "positions": [[1.859689, 0.0, 0.622357], [7.958689, 1.5115, 0.622357], [5.69279, 0.0, 1.454051], [11.79179, 1.5115, 1.454051], [9.479996, 0.0, 2.472453], [3.380996, 1.5115, 2.472453], [1.327271, 0.0, 3.185334], [7.426271, 1.5115, 3.185334], [5.114478, 0.0, 4.203736], [-0.984522, 1.5115, 4.203736], [8.947578, 0.0, 5.03543], [2.848578, 1.5115, 5.03543], [7.61399, 0.0, 1.776545], [1.51499, 1.5115, 1.776545], [3.193277, 0.0, 3.881242], [9.292277, 1.5115, 3.881242], [10.81508, 0.0, 1.159846], [4.71608, 1.5115, 1.159846], [-0.007813, 0.0, 4.49794], [6.091187, 1.5115, 4.49794]]}, "structure_after_relaxing_A": {"symbols": ["O", "O", "O", "O", "O", "O", "O", "O", "O", "O", "O", "O", "Ga", "Ga", "Ga", "Ga", "Ga", "Ga", "Ga", "Ga"], "cell": [[12.198, 0.0, 0.0], [0.0, 3.023, 0.0], [-1.383709, 0.0, 5.658251]], "positions": [[1.865232, 0.0, 0.620573], [7.964232, 1.5115, 0.620573], [5.696855, 0.0, 1.444126], [11.795855, 1.5115, 1.444126], [9.482894, 0.0, 2.473753], [3.383894, 1.5115, 2.473753], [1.331397, 0.0, 3.184498], [7.430397, 1.5115, 3.184498], [5.117436, 0.0, 4.214125], [-0.981564, 1.5115, 4.214125], [8.949059, 0.0, 5.037678], [2.850059, 1.5115, 5.037678], [7.598439, 0.0, 1.782496], [1.499439, 1.5115, 1.782496], [3.215851, 0.0, 3.875755], [9.314851, 1.5115, 3.875755], [10.798772, 0.0, 1.152471], [4.699772, 1.5115, 1.152471], [0.015518, 0.0, 4.50578], [6.114518, 1.5115, 4.50578]]}}], "superlattice": {"thicknesses_A": {"β-AlIn₀.₂₅Ga₀.₇₅O₃": 14.1, "β-Ga₂O₃": 14.1}, "atoms_held": [1, 4, 7, 10, 13, 16, 19, 21, 23, 25, 26, 28, 31, 34, 37, 39, 41, 44, 46, 48, 51, 53, 54, 56, 58, 60, 63, 66, 69, 72, 75, 78, 80, 82, 85, 88, 91, 93, 95, 98], "structure_before_relaxing_A": {"symbols": ["O", "O", "O", "O", "O", "O", "O", "O", "O", "O", "O", "O", "O", "O", "O", "O", "O", "O", "O", "O", "O", "O", "O", "O", "O", "O", "O", "O", "O", "O", "In", "In", "In", "Al", "Al", "Al", "Al", "Al", "Al", "Al", "Ga", "Ga", "Ga", "Ga", "Ga", "Ga", "Al", "Al", "Ga", "Ga", "O", "O", "O", "O", "O", "O", "O", "O", "O", "O", "O", "O", "O", "O", "O", "O", "O", "O", "O", "O", "O", "O", "O", "O", "O", "O", "O", "O", "O", "O", "Ga", "Ga", "Ga", "Ga", "Ga", "Ga", "Ga", "Ga", "Ga", "Ga", "Ga", "Ga", "Ga", "Ga", "Ga", "Ga", "Ga", "Ga", "Ga", "Ga"], "cell": [[12.198, 0.0, 0.0], [0.0, 3.023, 0.0], [5.334898, 0.0, 28.209712]], "positions": [[1.812974, 0.0, 0.63181], [12.649442, 0.0, 6.257444], [11.28791, 0.0, 11.883078], [8.040519, 1.5115, 0.453968], [6.678987, 1.5115, 6.079602], [5.317455, 1.5115, 11.705236], [5.521275, 0.0, 1.359907], [4.159743, 0.0, 6.985541], [2.798211, 0.0, 12.611175], [11.889379, 1.5115, 1.499285], [10.527847, 1.5115, 7.124919], [9.166315, 1.5115, 12.750553], [9.651557, 0.0, 2.59643], [8.290025, 0.0, 8.222064], [6.928493, 0.0, 13.847698], [3.269105, 1.5115, 2.435978], [1.907573, 1.5115, 8.061612], [12.744041, 1.5115, 13.687246], [1.312519, 0.0, 3.191321], [12.148987, 0.0, 8.816955], [7.537179, 1.5115, 3.335174], [6.175647, 1.5115, 8.960808], [5.00087, 0.0, 4.084253], [3.639338, 0.0, 9.709887], [11.338907, 1.5115, 4.256646], [9.977375, 1.5115, 9.88228], [9.174891, 0.0, 5.037391], [7.813359, 0.0, 10.663025], [2.835004, 1.5115, 4.88693], [13.671472, 1.5115, 10.512564], [7.599448, 0.0, 1.797695], [6.237916, 0.0, 7.423329], [4.876384, 0.0, 13.048963], [1.488753, 1.5115, 1.783138], [12.325221, 1.5115, 7.408772], [10.963689, 1.5115, 13.034406], [3.131353, 0.0, 3.782284], [13.967821, 0.0, 9.407918], [9.472008, 1.5115, 3.949871], [8.110476, 1.5115, 9.575505], [10.900544, 0.0, 1.206165], [9.539012, 0.0, 6.831799], [8.17748, 0.0, 12.457433], [4.526891, 1.5115, 1.056042], [3.165359, 1.5115, 6.681676], [14.001827, 1.5115, 12.30731], [12.246652, 0.0, 4.510464], [10.88512, 0.0, 10.136098], [6.01085, 1.5115, 4.401589], [4.649318, 1.5115, 10.027223], [9.967548, 0.0, 17.513784], [8.583839, 0.0, 23.172035], [3.868548, 1.5115, 17.513784], [14.682839, 1.5115, 23.172035], [13.799171, 0.0, 18.337336], [12.415462, 0.0, 23.995587], [7.700171, 1.5115, 18.337336], [6.316462, 1.5115, 23.995587], [5.38721, 0.0, 19.366963], [16.201501, 0.0, 25.025214], [11.48621, 1.5115, 19.366963], [10.102501, 1.5115, 25.025214], [10.817422, 0.0, 14.419457], [9.433713, 0.0, 20.077708], [8.050004, 0.0, 25.735959], [4.718422, 1.5115, 14.419457], [15.532713, 1.5115, 20.077708], [14.149004, 1.5115, 25.735959], [14.603461, 0.0, 15.449084], [13.219752, 0.0, 21.107335], [11.836043, 0.0, 26.765586], [8.504461, 1.5115, 15.449084], [7.120752, 1.5115, 21.107335], [5.737043, 1.5115, 26.765586], [6.237084, 0.0, 16.272637], [4.853375, 0.0, 21.930888], [15.667666, 0.0, 27.589139], [12.336084, 1.5115, 16.272637], [10.952375, 1.5115, 21.930888], [9.568666, 1.5115, 27.589139], [15.700755, 0.0, 18.675706], [14.317046, 0.0, 24.333958], [9.601755, 1.5115, 18.675706], [8.218046, 1.5115, 24.333958], [12.701876, 0.0, 15.110714], [11.318167, 0.0, 20.768965], [9.934458, 0.0, 26.427216], [6.602876, 1.5115, 15.110714], [5.219167, 1.5115, 20.768965], [16.033458, 1.5115, 26.427216], [6.703088, 0.0, 18.045682], [5.319379, 0.0, 23.703932], [12.802088, 1.5115, 18.045682], [11.418379, 1.5115, 23.703932], [9.501543, 0.0, 15.740739], [8.117834, 0.0, 21.39899], [6.734125, 0.0, 27.057241], [3.402543, 1.5115, 15.740739], [14.216834, 1.5115, 21.39899], [12.833125, 1.5115, 27.057241]]}, "structure_after_relaxing_A": {"symbols": ["O", "O", "O", "O", "O", "O", "O", "O", "O", "O", "O", "O", "O", "O", "O", "O", "O", "O", "O", "O", "O", "O", "O", "O", "O", "O", "O", "O", "O", "O", "In", "In", "In", "Al", "Al", "Al", "Al", "Al", "Al", "Al", "Ga", "Ga", "Ga", "Ga", "Ga", "Ga", "Al", "Al", "Ga", "Ga", "O", "O", "O", "O", "O", "O", "O", "O", "O", "O", "O", "O", "O", "O", "O", "O", "O", "O", "O", "O", "O", "O", "O", "O", "O", "O", "O", "O", "O", "O", "Ga", "Ga", "Ga", "Ga", "Ga", "Ga", "Ga", "Ga", "Ga", "Ga", "Ga", "Ga", "Ga", "Ga", "Ga", "Ga", "Ga", "Ga", "Ga", "Ga"], "cell": [[12.198, 0.0, 0.0], [0.0, 3.023, 0.0], [5.334898, 0.0, 28.209712]], "positions": [[1.831833, -0.0, 0.704795], [12.649442, 0.0, 6.257444], [11.302624, 0.0, 11.859957], [8.107649, 1.5115, 0.45109], [6.678987, 1.5115, 6.079602], [5.299288, 1.5115, 11.697581], [5.532212, -0.0, 1.383561], [4.159743, 0.0, 6.985541], [2.774643, -0.0, 12.601714], [11.882562, 1.5115, 1.460357], [10.527847, 1.5115, 7.124919], [9.170687, 1.5115, 12.747591], [9.659477, 0.0, 2.600549], [8.290025, 0.0, 8.222064], [6.882276, 0.0, 13.778643], [3.271331, 1.5115, 2.466487], [1.907573, 1.5115, 8.061612], [12.756617, 1.5115, 13.6689], [1.307026, -0.0, 3.200105], [12.148987, 0.0, 8.816955], [7.535534, 1.5115, 3.326304], [6.175647, 1.5115, 8.960808], [5.00049, -0.0, 4.094304], [3.639338, 0.0, 9.709887], [11.342786, 1.5115, 4.249889], [9.977375, 1.5115, 9.88228], [9.174891, 0.0, 5.037391], [7.814487, 0.0, 10.655449], [2.835004, 1.5115, 4.88693], [13.668996, 1.5115, 10.501194], [7.615105, 0.0, 1.781402], [6.237916, 0.0, 7.423329], [4.830162, -0.0, 13.0293], [1.477504, 1.5115, 1.82386], [12.325221, 1.5115, 7.408772], [10.978973, 1.5115, 13.004263], [3.138252, -0.0, 3.794334], [13.967821, 0.0, 9.407918], [9.471552, 1.5115, 3.947482], [8.110476, 1.5115, 9.575505], [10.880226, -0.0, 1.185172], [9.539012, 0.0, 6.831799], [8.179552, 0.0, 12.446211], [4.534862, 1.5115, 1.100146], [3.165359, 1.5115, 6.681676], [13.997858, 1.5115, 12.292008], [12.246652, 0.0, 4.510464], [10.884689, 0.0, 10.123128], [6.01085, 1.5115, 4.401589], [4.646969, 1.5115, 10.019813], [9.994322, 0.0, 17.525935], [8.583839, 0.0, 23.172035], [3.849458, 1.5115, 17.523825], [14.682839, 1.5115, 23.172035], [13.799171, 0.0, 18.337336], [12.419427, -0.0, 24.008228], [7.700171, 1.5115, 18.337336], [6.310253, 1.5115, 23.9795], [5.38721, 0.0, 19.366963], [16.215674, 0.0, 25.037359], [11.48621, 1.5115, 19.366963], [10.092208, 1.5115, 25.008515], [10.800352, 0.0, 14.372021], [9.433713, 0.0, 20.077708], [8.025982, -0.0, 25.718866], [4.727248, 1.5115, 14.562166], [15.532713, 1.5115, 20.077708], [14.17209, 1.5115, 25.718176], [14.560153, -0.0, 15.415425], [13.219752, 0.0, 21.107335], [11.788921, -0.0, 26.749476], [8.546218, 1.5115, 15.507772], [7.120752, 1.5115, 21.107335], [5.781097, 1.5115, 26.78016], [6.267738, 0.0, 16.306085], [4.853375, 0.0, 21.930888], [15.752236, 0.0, 27.616565], [12.322604, 1.5115, 16.260727], [10.952375, 1.5115, 21.930888], [9.469704, 1.5115, 27.533107], [15.700755, 0.0, 18.675706], [14.338116, 0.0, 24.330548], [9.601755, 1.5115, 18.675706], [8.197176, 1.5115, 24.328158], [12.653177, -0.0, 15.081408], [11.318167, 0.0, 20.768965], [9.896284, -0.0, 26.387489], [6.66029, 1.5115, 15.173658], [5.219167, 1.5115, 20.768965], [16.071447, 1.5115, 26.452809], [6.713635, -0.0, 18.068835], [5.319379, 0.0, 23.703932], [12.79308, 1.5115, 18.039956], [11.418379, 1.5115, 23.703932], [9.543995, 0.0, 15.745669], [8.117834, 0.0, 21.39899], [6.76577, -0.0, 27.112572], [3.336735, 1.5115, 15.77798], [14.216834, 1.5115, 21.39899], [12.806954, 1.5115, 26.962774]]}}, "run_times": ["r²SCAN relaxation of a strained layer in the DFT code, 2 runs (20 atoms): 18 to 35 s each on 16 vCPUs (AMD EPYC).", "r²SCAN bands and permittivity of a strained layer in the DFT code, 2 runs (20 atoms): 74 to 81 s each on 16 vCPUs (AMD EPYC).", "r²SCAN, HSE06, dielectric-dependent hybrid and spin–orbit levels of a strained layer in the DFT code, 2 runs (20 atoms): 90 to 126 s each on 16 vCPUs (AMD EPYC, Intel Xeon).", "r²SCAN relaxation of the superlattice (100 atoms): 83 s on 16 vCPUs (AMD EPYC)."]}